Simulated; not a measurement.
{"formula": "Rb2TeI6", "space_group": "Fm-3m", "property": "an insulator's quasiparticle gap, as photoemission measures it", "method": {"name": "G₀W₀, starting from the crystal as relaxed in r²SCAN+rVV10", "program": "dft", "settings": {"start": "HSE06"}, "as_run": ["G₀W₀ from HSE06, by the DFT code, on the structure that r²SCAN+rVV10 relaxed in the DFT code, with the screening's full dependence on frequency and without spin–orbit coupling or phonons."], "by_quantity": ["band gap, least direct gap: G₀W₀ from HSE06"], "in_general": "One step of many-body perturbation theory corrects a starting functional's band edges for screened exchange and correlation. Excitons, phonons and spin–orbit coupling, which usually lower absorption edges, are left out. Started from r²SCAN it averaged 0.1 eV above 24 simple solids' measured gaps, and started from HSE06 0.3, scattering by 0.2. From r²SCAN, shallow filled d levels left gaps too narrow, by 1.4 eV in CuCl and 0.5 in ZnO, probably partly because our basis is incomplete. The DFT code calculates the quasiparticle levels. Our own scripts extrapolate them in plane waves and k-points, interpolate the corrections onto the crystal's denser bands, and for heavy atoms may estimate spin–orbit coupling from its effect in r²SCAN."}, "notes": ["G₀W₀ from HSE06, by the DFT code, on the structure that r²SCAN+rVV10 relaxed in the DFT code, with the screening's full dependence on frequency and without spin–orbit coupling or phonons."], "caution": "Some of these results are doubtful; see the notes after them.", "values": {"band_gap_by_G₀W₀_from_HSE06_in_eV": 2.26, "least_direct_gap_by_G₀W₀_from_HSE06_in_eV": 2.86, "excess_of_the_least_direct_gap_over_the_band_gap_by_G₀W₀_from_HSE06_in_eV": 0.6}, "structure": {"cell": {"a": 11.579}, "sites": [["Rb", "8c", 0.25, 0.25, 0.25], ["Te", "4a", 0, 0, 0], ["I", "24e", 0.2535, 0, 0]], "relaxed_in": "r²SCAN+rVV10", "starting_structure": "a calculated one from the Materials Cloud three-dimensional crystals database, as copied in the data set Massive Atomic Diversity"}, "notes_on_the_results": {"notes": ["Band gap by G₀W₀: 2.26 eV, indirect, from W to L. The least direct gap is 2.86 eV, at L. In r²SCAN+rVV10 the valence-band top lies elsewhere, at Γ. G₀W₀ puts the band there 0.32 eV below its own top.", "In HSE06, G₀W₀'s two edge states lie 1.69 eV apart. With bare exact exchange in place of HSE06's exchange and correlation they would lie 5.5 eV apart, so screening takes back 3.2 eV. The quasiparticles' weights Z are 0.78 at the top and 0.79 at the bottom.", "Convergence: 27 k-points, with the screening and the empty bands cut off at 100 eV, give an unconverged 2.32 eV. Extrapolating the mesh, from 16 and 27 points, changes that by −0.03 eV. Extrapolating the basis, by runs with harder PAW files and cutoffs of up to 260 eV on a coarser mesh, from r²SCAN, and by a remainder that is fitted to higher cutoffs in small cells, changes it by −0.04 eV. An edge lies between the mesh's points, where the correction is interpolated. The numerical error is about ±0.13 eV, mostly from carrying the basis's effect from the coarser mesh to the edge states.", "Spin–orbit coupling narrows r²SCAN's gap by 0.23 eV."], "on_the_method": {"caveats": ["An edge lies between the mesh's points, where the correction is interpolated. The numerical error is about ±0.13 eV, mostly from carrying the basis's effect from the coarser mesh to the edge states."], "uncertainty_of_the_calculation": {"band gap": "0.13 eV"}}}, "run_times": {"this_calculation": ["G₀W₀@HSE06 quasiparticle energies with their ground state (9 atoms, 16 k-points, 949 bands, 100 eV screening cutoff): 85 s on 4 vCPUs (AMD EPYC).", "G₀W₀@HSE06 quasiparticle energies with their ground state (9 atoms, 3×3×3 k-mesh, 949 bands, 100 eV screening cutoff): 56 s on 16 vCPUs (Intel Xeon).", "G₀W₀@r²SCAN quasiparticle energies with their ground state, 3 runs (9 atoms, 1 k-point): from 7 s (949 bands, 100 eV screening cutoff) to 45 s (1,936 bands, 165 eV screening cutoff) on 4 vCPUs, summing to 65 s.", "G₀W₀@r²SCAN quasiparticle energies with their ground state (9 atoms, 1 k-point, 3,762 bands, 260 eV screening cutoff): 2.3 min on 16 vCPUs (Intel Xeon).", "r²SCAN+rVV10 single point with band energies (9 atoms, 3×3×3 k-mesh, bands at 4 k-points): 6 s on 4 vCPUs (AMD EPYC).", "r²SCAN single point, 2 runs (9 atoms): 5 s (3×3×3 k-mesh) and 7 s (5×5×5 k-mesh) on 4 vCPUs (AMD EPYC).", "r²SCAN single point with band energies, 2 runs (9 atoms, 3×3×3 k-mesh): 6 s (bands at 16 k-points) and 8 s (bands at 22 k-points) on 4 vCPUs (AMD EPYC).", "r²SCAN+SOC single point with band energies (9 atoms, 3×3×3 k-mesh, with a search for the band edges over many further k-points): 17 s on 16 vCPUs (Intel Xeon).", "Together these used 68 vCPU-minutes."]}}